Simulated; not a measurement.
{"material": "amorphous In₇₀Ge₂₅Sn₅ oxide", "family": "amorphous oxide semiconductors", "design": {"base": "In", "second": "Ge", "second_percent": 25, "third": "Sn", "third_percent": 5, "fourth": null, "fourth_percent": 0}, "nominal_atomic_percent": {"Ge": 9.43, "In": 26.42, "O": 62.26, "Sn": 1.89}, "method": "One cell of this glass, which learned potentials quenched from the melt and DFT then relaxed. One cell's values scatter about the glass's. Springs kept the hot anions from pairing. So fast a quench leaves more disorder than a real glass has, and the composition may really crystallise or unmix. VASP then calculated the cells in r²SCAN+rVV10 at one k-point, without spin. A cell counts as relaxed if no force is over 0.15 eV/Å. A learned potential proposes how the ions follow a strain or a field, and directions in which it slides are pinned. That can leave one cell's modulus a fifth too high. The moduli are Voigt's averages, an upper bound. Neighbours are counted within 1.32 times the cation's usual distance to its three nearest anions, and their means are over the cations. The mean bond length averages each kind of bond's median. The formation energy is from the elements' crystals and molecules, whose runs had their own cutoff and k-meshes, with no correction. The electrons' responses are plain r²SCAN's. The spectrum is of independent electrons on a finer mesh, with the empty bands raised by HSE06's shift. Tauc's line is fitted where α is 30,000 to 200,000 per cm, and no gap is given where it ends well below the cells' lowest transitions. The index is at 633 nm, from ε∞ in a finite field, with that spectrum's dispersion.", "check_against_measurements": {"summary": "Against measurements on dense films and bulk glasses of oxides and oxynitrides, this method's mean error, and its root-mean-square error in a change, were: density 1% low and 5% (45 cases); Young's modulus 18% low and 21% (29 cases); index 1% high and 3% (34 cases); dielectric constant κ 3% low and 37% (76 cases); Tauc gap 13% low and 23% (31 cases, and 1 with no value). Over amorphous materials of all sorts, they were 1% high and 2% for 50 bond lengths, and 1% high and 13% for 53 coordination numbers. No formation energy or thermal conductivity was compared.", "properties": {"density": {"bar": "met", "least_change_taken_as_resolved": "12%"}, "Young's modulus": {"bar": "missed, with an error in a change of 21% (23% among films), against a bar of 11% and 64% for predicting no change", "least_change_taken_as_resolved": "26%"}, "refractive index": {"bar": "missed, with an error in a change of 4.1% among films, against a bar of 3.5% and 19% for predicting no change", "least_change_taken_as_resolved": "7%"}, "dielectric constant κ": {"bar": "missed, with an error in a change of 37% (45% among films), against a bar of 15% and 90% for predicting no change", "least_change_taken_as_resolved": "57%"}, "mean bond length": {"bar": "missed, with an error in a change of 2.7% among films, against a bar of 2% and 22% for predicting no change", "least_change_taken_as_resolved": "4%"}, "mean coordination number": {"bar": "missed, with an error in a change of 13% (15% among films), against a bar of 10% and 69% for predicting no change", "least_change_taken_as_resolved": "17%"}}}, "atoms_in_the_cell": {"Ge": 9, "In": 26, "O": 61, "Sn": 2}, "density_g_per_cm3": 6.226, "youngs_modulus_gpa": 98.259, "mean_coordination": 5.405, "mean_bond_length_angstrom": 2.075, "formation_energy_ev_per_atom": -1.78, "bulk_modulus_gpa": 101.789, "shear_modulus_gpa": 36.688, "failures": [], "structure_from_the_learned_potential": {"cubic_cell_side_angstrom": 10.917, "positions_angstrom": {"Ge": [[1.954, 4.017, 6.154], [10.881, 8.981, 9.943], [7.871, 0.208, 6.379], [4.847, 10.592, 5.694], [1.346, 9.031, 1.91], [3.644, 7.217, 3.333], [5.328, 6.608, 9.89], [4.664, 1.683, 9.269], [7.972, 5.083, 6.633]], "In": [[8.815, 5.487, 3.7], [9.067, 8.344, 6.145], [10.379, 2.229, 5.871], [7.16, 9.572, 9.209], [0.878, 3.901, 9.281], [5.177, 4.63, 4.252], [1.409, 6.675, 7.672], [3.462, 4.19, 1.169], [4.646, 4.073, 7.551], [8.204, 7.804, 0.886], [7.926, 2.562, 9.084], [4.73, 1.55, 2.903], [3.459, 9.118, 8.67], [8.913, 6.172, 9.248], [8.449, 2.43, 2.648], [9.529, 10.462, 3.132], [0.79, 2.408, 2.893], [6.663, 8.063, 3.666], [6.701, 4.618, 1.306], [0.899, 6.967, 4.336], [1.703, 9.767, 5.452], [5.093, 7.451, 6.616], [1.86, 1.037, 7.994], [4.641, 9.347, 0.831], [2.554, 1.064, 0.432], [10.876, 5.366, 1.209]], "O": [[1.142, 3.099, 4.806], [8.642, 1.679, 6.94], [3.448, 5.497, 3.007], [2.61, 9.944, 1.17], [5.062, 5.305, 0.143], [0.598, 0.969, 1.341], [5.099, 3.576, 2.429], [6.993, 7.12, 10.064], [5.188, 6.007, 8.252], [4.167, 7.877, 10.349], [6.816, 1.075, 2.762], [5.898, 2.951, 8.785], [8.19, 4.431, 8.255], [2.765, 2.353, 2.209], [3.122, 7.676, 7.234], [7.36, 2.783, 0.524], [2.697, 8.057, 4.605], [9.202, 4.431, 5.56], [0.073, 10.647, 9.515], [1.266, 1.93, 9.824], [9.23, 8.351, 9.779], [5.891, 0.479, 9.67], [8.299, 6.743, 7.312], [6.172, 0.698, 6.292], [3.973, 0.334, 4.343], [2.531, 4.707, 7.888], [1.332, 8.321, 9.103], [8.071, 7.074, 4.839], [9.075, 5.882, 0.39], [6.804, 9.533, 0.387], [8.301, 8.913, 2.62], [8.97, 0.688, 1.402], [9.949, 1.498, 3.913], [8.351, 0.636, 9.892], [10.137, 3.758, 2.365], [3.9, 2.561, 10.62], [3.721, 2.062, 7.803], [0.723, 0.392, 6.377], [7.381, 4.072, 3.346], [0.235, 8.169, 6.0], [2.041, 7.45, 2.245], [10.904, 8.759, 0.815], [6.311, 4.722, 6.116], [3.229, 0.094, 9.476], [7.171, 6.461, 2.221], [0.014, 5.762, 8.893], [0.845, 2.988, 7.277], [5.73, 9.103, 5.326], [5.525, 8.853, 8.141], [0.597, 9.634, 3.422], [10.451, 6.483, 2.937], [3.402, 10.306, 6.703], [3.697, 3.925, 5.642], [1.196, 5.592, 5.827], [5.052, 6.697, 4.606], [1.602, 4.607, 0.32], [4.85, 0.449, 1.137], [9.835, 3.027, 9.982], [8.621, 10.215, 5.055], [8.242, 9.786, 7.479], [4.84, 8.249, 2.543]], "Sn": [[10.258, 1.2, 10.68], [6.932, 0.708, 0.665]]}}, "structure_relaxed_by_dft": {"cubic_cell_side_angstrom": 10.898, "positions_angstrom": {"Ge": [[1.962, 4.004, 6.144], [10.861, 8.963, 9.917], [7.839, 0.227, 6.349], [4.819, 10.574, 5.692], [1.339, 9.014, 1.898], [3.639, 7.206, 3.328], [5.313, 6.588, 9.875], [4.654, 1.663, 9.245], [7.959, 5.085, 6.623]], "In": [[8.788, 5.489, 3.691], [9.044, 8.342, 6.143], [10.358, 2.235, 5.865], [7.16, 9.551, 9.196], [0.878, 3.897, 9.267], [5.181, 4.62, 4.238], [1.416, 6.668, 7.653], [3.457, 4.174, 1.168], [4.645, 4.055, 7.536], [8.203, 7.79, 0.895], [7.918, 2.553, 9.066], [4.715, 1.541, 2.911], [3.458, 9.094, 8.652], [8.895, 6.156, 9.24], [8.428, 2.427, 2.657], [9.515, 10.445, 3.125], [0.784, 2.391, 2.891], [6.648, 8.067, 3.658], [6.688, 4.609, 1.298], [0.893, 6.963, 4.336], [1.698, 9.771, 5.421], [5.114, 7.418, 6.606], [1.855, 1.033, 7.978], [4.637, 9.332, 0.814], [2.553, 1.058, 0.433], [10.871, 5.36, 1.212]], "O": [[1.153, 3.083, 4.794], [8.609, 1.702, 6.918], [3.444, 5.48, 2.99], [2.601, 9.915, 1.133], [5.04, 5.283, 0.147], [0.596, 0.941, 1.348], [5.097, 3.555, 2.42], [6.985, 7.081, 10.074], [5.195, 5.979, 8.237], [4.143, 7.85, 10.336], [6.802, 1.061, 2.777], [5.897, 2.928, 8.757], [8.176, 4.423, 8.245], [2.757, 2.34, 2.211], [3.141, 7.644, 7.215], [7.341, 2.775, 0.521], [2.689, 8.062, 4.591], [9.199, 4.43, 5.551], [0.083, 10.631, 9.488], [1.269, 1.926, 9.814], [9.206, 8.34, 9.74], [5.894, 0.465, 9.654], [8.269, 6.748, 7.311], [6.137, 0.733, 6.256], [3.923, 0.313, 4.333], [2.54, 4.702, 7.877], [1.348, 8.297, 9.1], [8.042, 7.067, 4.842], [9.072, 5.881, 0.404], [6.8, 9.507, 0.401], [8.297, 8.893, 2.623], [8.951, 0.685, 1.402], [9.926, 1.497, 3.915], [8.352, 0.631, 9.863], [10.129, 3.739, 2.341], [3.894, 2.56, 10.592], [3.718, 2.047, 7.766], [0.703, 0.399, 6.359], [7.359, 4.061, 3.36], [0.233, 8.172, 5.997], [2.033, 7.429, 2.226], [10.858, 8.744, 0.816], [6.296, 4.726, 6.106], [3.242, 0.095, 9.464], [7.143, 6.449, 2.224], [0.013, 5.757, 8.873], [0.835, 2.986, 7.275], [5.726, 9.096, 5.331], [5.527, 8.819, 8.143], [0.609, 9.641, 3.414], [10.429, 6.474, 2.934], [3.376, 10.291, 6.713], [3.704, 3.902, 5.619], [1.207, 5.585, 5.808], [5.042, 6.691, 4.59], [1.612, 4.621, 0.305], [4.841, 0.452, 1.144], [9.82, 3.033, 9.982], [8.582, 10.202, 5.028], [8.218, 9.795, 7.462], [4.824, 8.266, 2.543]], "Sn": [[10.243, 1.199, 10.665], [6.919, 0.705, 0.672]]}}, "run_times": ["melt and quench on the learned potential PET-MAD-S 1.6 (with VASP's single points, to correct its pressure), 6 runs (98 to 101 atoms): 2,274 to 3,539 s each on 16 vCPUs (AMD EPYC, Intel Xeon).", "r²SCAN+rVV10 relaxation in VASP, 6 runs (98 to 101 atoms): 370 to 3,660 s each on 16 vCPUs (AMD EPYC, Intel Xeon).", "r²SCAN response to a field in VASP, 4 runs (98 to 101 atoms): 1,301 to 2,697 s each on 16 vCPUs (AMD EPYC, Intel Xeon).", "r²SCAN+rVV10 force constants in VASP, 4 runs (98 to 101 atoms): 1,263 to 2,250 s each on 16 vCPUs (AMD EPYC, Intel Xeon).", "r²SCAN+rVV10 elastic constants in VASP, 6 runs (98 to 101 atoms): 2,459 to 4,387 s each on 16 vCPUs (AMD EPYC, Intel Xeon).", "HSE06 levels in VASP, 4 runs (98 to 101 atoms): 181 to 394 s each on 16 vCPUs (AMD EPYC, Intel Xeon).", "r²SCAN optical spectrum in VASP, 4 runs (98 to 101 atoms): 798 to 2,390 s each on 16 vCPUs (AMD EPYC, Intel Xeon)."]}